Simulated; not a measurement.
{"formula": "MgTiCo2", "space_group": "P4/mmm", "property": "plasma frequency and Fermi velocity", "method": {"name": "r²SCAN", "program": "The DFT code and BoltzTraP2 26.3.1", "known_error": "In our tests on 28 metals, its plasma frequencies missed the measured ones by 13% in the median and were mostly too high, most of all in the magnets Fe and FeSn, at 1.7 and 2.6 times the measured."}, "notes": ["BoltzTraP2 interpolated the bands from 354 irreducible k-points. The sums over the Fermi surface are at 300 K, without spin–orbit coupling. The plasma frequency is Drude's, unscreened. All electrons are taken to have one mean free path λ, which isn't calculated. Correlations that make electrons heavier are left out.", "These are the figures of the magnetic order that is given, and can change much with that order.", "The remaining notes are on the crystal's structure and ground state.", "r²SCAN puts the magnetic metals Cr, Fe and Co too low in energy beside many of their compounds, so one that has been made can seem unstable, most of all where that element is among its competing phases.", "r²SCAN can give a metal moments that are too large, or that the real one lacks, and can choose the wrong order."], "caution": "The crystal's structure or ground state is in some doubt; see the notes after the results.", "values": {"plasma_frequency_eV": 3.75, "rms_fermi_velocity_1e5_m_per_s": 5.34, "resistivity_times_mean_free_path_1e-16_ohm_m2": 19.3, "lowest_plasma_frequency_eV": 2.19, "highest_plasma_frequency_eV": 4.32, "resistivity_times_mean_free_path_along_best_axis_1e-16_ohm_m2": 14.8, "resistivity_times_mean_free_path_along_worst_axis_1e-16_ohm_m2": 49.8}, "structure": {"cell": {"a": 3.002, "c": 6.014}, "sites": [["Mg", "1a", 0, 0, 0], ["Ti", "1b", 0, 0, 0.5], ["Co", "2h", 0.5, 0.5, 0.2739]], "relaxed_in": "r²SCAN", "starting_structure": "a calculated one from the Alexandria database"}, "ground_state": {"method": "r²SCAN", "program": "dft", "energy_above_hull_meV_per_atom": 35, "magnetic_order": "antiferromagnetic"}, "notes_on_the_results": {"notes": ["The plasma frequency is 4.32 eV in the ab plane and 2.19 along c, with a root mean square of 3.75. On their own k-mesh, these sums have 0.26 states per eV and atom at the Fermi level.", "The resistivity times λ is 14.8 × 10⁻¹⁶ Ω m² in the ab plane and 49.8 along c, with a harmonic mean of 19.3.", "The remaining notes are on the crystal's structure and ground state.", "Learned potentials relaxed some other structures of this formula and put them higher, and DFT didn't calculate them, so one may still be lower."]}, "run_times": {"this_property": ["r²SCAN single point with band energies, 3 runs (4 atoms, 3,872 k-points, spin-polarised): from 15 s (bands at 135 k-points) to 22 s (bands at 320 k-points) on 16 vCPUs (AMD EPYC), summing to 57 s.", "BoltzTraP2, band interpolation and Boltzmann transport, 2 runs (4 atoms, 8 bands): 8 s (354 irreducible k-points) and 9 s (135 irreducible k-points) on 4 vCPUs (AMD EPYC).", "Together these used 16 vCPU-minutes."]}}